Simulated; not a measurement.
{"property": "XPS core-level shifts at a defect", "host": "tetragonal SrTiO₃", "formula": "SrTiO3", "space_group": "I4/mcm", "defect": "Mg on a site of Ti next to a vacancy of O", "symbol": "Mg_Ti–v_O(0)", "charge": 0, "series": ["Core-level shifts of Mg in tetragonal SrTiO₃", "Core-level shifts of the host's atoms around a guest on a site of Ti next to a vacancy of O in tetragonal SrTiO₃"], "method": "Every value is calculated by DFT, and not measured, in the plane-wave PAW program VASP 6.6.1. The cell has 130 sites, on a lattice from r²SCAN in our DFT code, with one mean-value k-point, a cutoff of 410 eV and the PAW files Mg_GW, O, Sr_sv and Ti_sv. The start is the lowest state of this charge in an earlier search of many sites, shapes and spins, in r²SCAN and HSE06. Its relaxation is in the meta-GGA r²SCAN, as a closed shell. That state's bonds, charges and core levels are used to choose at most three atoms, within 5.5 Å of the defect. On that structure, r²SCAN, the screened hybrid HSE06 and the GGA PBEsol give each one's binding energy as the difference of two total energies (ΔSCF), without and with a whole core hole. Its electron leaves the cell, the valence electrons relax, and the atoms and the other core electrons are held. The hole has no spin, and there is no spin–orbit coupling. Such an energy holds a constant of the PAW file, so only its shift is given, from a reference in the same supercell. Our own code aligns each cell with the perfect one by its far atoms' core levels, and takes out the potential of a charged defect's images, as Kumagai and Oba's point charges (Phys. Rev. B 89, 195205) in the crystal's calculated static permittivity. Bader charges are from critic2, with the smooth valence density summed in the whole density's basins, so they can differ from all-electron ones. The warm-ups start from neutral atoms' density, which in a charged cell draws a harmless warning from VASP's mixer (BRMIX).", "definitions": "A positive shift is to a higher binding energy. It's that between two peaks of one sample, with one Fermi level, in the limit of few defects. A defect that moves the Fermi level also moves all the peaks together, which isn't counted. A charged defect's own potential is counted, with no screening by free carriers or by a nearby defect of the other sign. The initial-state part is from the Kohn–Sham core level in the ground state, and the screening part is the rest, which is negative where the electrons screen the hole better than at the reference. The final state is the one that an SCF with a closed shell reached, and there are no satellites, widths or intensities. Few atoms lie beside a dilute defect, so a shift doesn't show that its peak could be seen. A small v is a vacancy.", "lab_check": "This method missed its lab check, whose mark was a mean miss of 25%. On 36 shifts of a host's atom with one or two known bonds changed, r²SCAN's mean miss was 0.63 eV, or 56% of the measured shifts' mean size (59% in HSE06 and 52% in PBEsol). Of the 34 that were measured at 0.3 eV or more, it gave 33 the right sign and 1 almost no shift, but it gave the smaller shift of Si–H in silicon the wrong sign. All are lines of O, C, Si, Ge or As, so no metal's line was checked, and none was measured at a lone defect in a bulk crystal. They are of the same bond at a surface, at an interface or in a film, where its strain, screening and charge differ. Our shift was too large in 13 of the 14 where our defect was charged (mostly O–H), and too small in 15 of the 22 where it was neutral. On 6 shifts between two forms of a guest, mostly in heavily doped or implanted samples, r²SCAN's mean miss was 2.55 eV (89%), with every sign right. Most of that miss is from two shifts in SiO₂ between forms of opposite charge, which it made about 2.5 times too large.", "known_error": "In our tests in r²SCAN, a cell about twice as large moved 35 shifts at 16 charged defects by a mean 0.02 eV (1.5% of their mean size) and at most 0.08, and 12 shifts at 6 neutral ones by a mean 0.04 eV (6%) and at most 0.15, at a deep defect in silicon. A cutoff of 600 eV with harder PAW files for the light elements moved 20 shifts by a mean 0.01 eV (0.7%). Like atoms' core levels in the perfect cells differ by up to 0.04 eV, and mostly by under 0.01, so a shift of under 0.1 eV means little. Searching 61 defects again, with three times the random moves, found a lower state at 7 of their 183 stable charges (4%).", "notes": ["In our test on one pair of gas molecules, the frozen core of this PAW file for Mg made the Mg 2p shift 13% larger than all-electron ΔSCF's in PySCF."], "lines": [{"line": "Mg 2p", "atom": "Mg1", "which": "the defect's own Mg", "neighbours_in_r²SCAN": "5 O at 1.93 to 2.00 Å", "Bader_charge_in_r²SCAN_e": 1.66, "against": "the line of Mg_Ti(-2) in the same crystal", "shift_eV": {"r²SCAN": 0.35, "HSE06": 0.39, "PBEsol": 0.34}, "agreement_between_methods": "The three methods agree on the sign. They span 0.05 eV, or 14% of their mean size.", "parts_in_r²SCAN_eV": {"initial_state": 0.37, "screening": -0.02}, "alignment_and_images_included_in_r²SCAN_eV": -0.01, "reference_sites_in_r²SCAN": [{"neighbours": "6 O at 2.02 to 2.03 Å", "Bader_charge_e": 1.67}]}, {"line": "O 1s", "atom": "O3", "which": "the O whose bonds the defect changes most, or one of several such, which is on or near a site of its own, 2.0 Å from the nearest part of the defect", "neighbours_in_r²SCAN": "1 Ti at 1.86 Å, 1 Mg at 1.99 Å and 4 Sr at 2.67 to 2.89 Å", "Bader_charge_in_r²SCAN_e": -1.36, "against": "the line of O on the same kind of site in the perfect crystal", "shift_eV": {"r²SCAN": -0.1, "HSE06": -0.14, "PBEsol": -0.09}, "shift_from_the_mean_line_of_all_its_sites_eV": {"r²SCAN": -0.1, "HSE06": -0.15, "PBEsol": -0.09}, "agreement_between_methods": "The three methods don't settle the sign, as at least one is within 0.1 eV of zero. They span 0.05 eV, or 45% of their mean size.", "parts_in_r²SCAN_eV": {"initial_state": -0.23, "screening": 0.13}, "alignment_and_images_included_in_r²SCAN_eV": -0.08, "reference_sites_in_r²SCAN": [{"is_this_atom's": true, "share": 0.67, "neighbours": "2 Ti at 1.96 Å and 4 Sr at 2.67 to 2.85 Å", "Bader_charge_e": -1.31, "shift_from_the_mean_eV": 0.0}, {"share": 0.33, "neighbours": "2 Ti at 1.96 Å and 4 Sr at 2.76 Å", "Bader_charge_e": -1.31, "shift_from_the_mean_eV": 0.01}]}, {"line": "Ti 2p", "atom": "Ti7", "which": "the Ti whose bonds the defect changes most, or one of several such, which is on or near a site of its own, 2.1 Å from the nearest part of the defect", "neighbours_in_r²SCAN": "5 O at 1.78 to 1.94 Å", "Bader_charge_in_r²SCAN_e": 2.19, "against": "the line of Ti in the perfect crystal", "shift_eV": {"r²SCAN": -0.29, "HSE06": -0.37, "PBEsol": -0.26}, "agreement_between_methods": "The three methods agree on the sign. They span 0.11 eV, or 36% of their mean size.", "parts_in_r²SCAN_eV": {"initial_state": -0.42, "screening": 0.13}, "alignment_and_images_included_in_r²SCAN_eV": -0.08, "reference_sites_in_r²SCAN": [{"neighbours": "6 O at 1.96 Å", "Bader_charge_e": 2.29}]}], "structure_in_r²SCAN": {"shape": "One Mg lies on a 6-fold site of Ti, with 5 O at 1.93 to 2.00 Å. A 6-fold site of O is empty, 2.09 Å from the Mg. The empty site of O is of kind 2 of 2, which has 2 Ti at 1.96 Å and 4 Sr at 2.76 Å in the perfect crystal.", "largest_force_eV_per_Å": 0.02, "triplet_above_the_closed_shell_at_this_structure_and_k_point_eV": 2.64, "nearest_and_most_shifted_atoms": {"columns": "atom, x, y and z (Å from the defect's middle), Bader charge (e), and initial-state shift (eV; Mg 2p, O 1s, Sr 3d and Ti 2p) from its own site in the perfect crystal, or for one of the defect's own atoms from its reference", "rows": ["Mg1 -0.001 -0.002 -1.043 +1.66 +0.37", "O2 -0.026 -0.025 -2.977 -1.36 -0.21", "O3 -1.398 1.387 -0.738 -1.36 -0.23", "O4 -1.376 -1.415 -0.740 -1.36 -0.22", "O5 1.418 -1.372 -0.719 -1.36 -0.20", "O6 1.390 1.419 -0.833 -1.36 -0.23", "Ti7 0.008 -0.002 3.127 +2.19 -0.42", "O8 1.333 -1.355 2.723 -1.32 +0.14", "O9 -1.351 -1.328 2.731 -1.33 +0.09", "O10 -1.320 1.350 2.745 -1.33 +0.12", "O11 1.356 1.319 2.804 -1.33 +0.06", "Sr12 -0.010 -2.842 1.031 +1.61 -0.16", "Sr13 0.024 2.849 1.035 +1.62 -0.09", "Sr14 -2.852 0.014 1.028 +1.61 -0.15", "Sr15 2.862 0.028 1.035 +1.62 -0.12", "Sr16 2.748 0.027 -2.837 +1.62 +0.18", "Ti17 -0.008 -0.011 -4.828 +2.29 -0.22", "Ti18 -2.723 -2.690 -0.881 +2.28 -0.21", "Ti19 2.731 2.713 -0.885 +2.28 -0.24", "O20 0.000 -0.055 4.907 -1.26 +0.73"]}, "references": {"Mg_Ti(-2)": "One Mg lies on a 6-fold site of Ti, with 6 O at 2.02 to 2.03 Å."}, "primitive_cell_Å": ["-5.5178 0.0000 0.0000", "0.0000 -5.5178 0.0000", "2.7589 2.7589 3.9129"], "supercell_matrix": [[-2, 1, 0], [-1, -1, 1], [2, 1, 3]], "nearest_image_Å": 12.3}, "run_times": ["r²SCAN relaxation in VASP, with core levels and a triplet's single point, 2 runs (129 to 130 atoms): 937 to 1,103 s each on 16 vCPUs (AMD EPYC, Intel Xeon).", "r²SCAN relaxation of the perfect cell in VASP, with core levels and Bader charges (130 atoms): 259 s on 16 vCPUs (AMD EPYC).", "r²SCAN single point in VASP, and its Bader charges in critic2, 3 runs (129 to 130 atoms): 202 to 336 s each on 16 vCPUs (AMD EPYC, Intel Xeon).", "r²SCAN single points without a core hole and with each, in VASP, from a semilocal warm-up, 4 runs (129 to 130 atoms): 532 to 2,426 s each on 16 vCPUs (AMD EPYC, Intel Xeon).", "HSE06 single point without a core hole, in VASP, from a semilocal warm-up, 3 runs (129 to 130 atoms): 1,067 to 1,462 s each on 16 vCPUs (AMD EPYC).", "HSE06 single point with a core hole, in VASP, from a semilocal warm-up, 7 runs (129 to 130 atoms): 908 to 1,790 s each on 16 vCPUs (AMD EPYC, Intel Xeon).", "PBEsol single points without a core hole and with each, in VASP, from a semilocal warm-up, 4 runs (129 to 130 atoms): 167 to 1,079 s each on 16 vCPUs (AMD EPYC).", "PBEsol single point without a core hole, in VASP, from a semilocal warm-up (130 atoms): 203 s on 16 vCPUs (AMD EPYC)."]}